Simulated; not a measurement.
{"formula": "PbLaFe2O6", "space_group": "Imm2", "property": "magnetic ground state among collinear orders", "method": {"name": "r²SCAN+U (U = 2.5 eV on Fe)", "program": "dft", "known_error": "On oxides and halides with a U in our tests, it told rightly whether a magnet has a net moment or is an antiferromagnet in 158 of 184, missed measured ordered moments by 0.3 μB on average, and gave an order to 10 of 11 that really have none. Its competing phases and elements may have used any of our builds. Put on one zero, their energies agreed within 0.13 meV per atom in nine of ten, but about one magnetic run in fifty ended in another state."}, "notes": ["The moments are spins alone, and a site's is that within a sphere whose radius is about 0.4 of its atom's shortest bond.", "A label such as O1 counts that element's sites, in the structure's order.", "The values with spin–orbit coupling rest on a further run, with no atom moved and the spins started along c. All the others leave it out.", "The polarisation is averaged over about 0.1 eV."], "caution": "Some of these results are doubtful; see the notes after them.", "values": {"magnetic_order": "ferromagnetic", "kind_of_order_is_decided_in_this_method": false, "net_moment_μB_per_formula_unit": 9.0, "magnetisation_T": 0.88, "site_moments_μB": {"Fe": 3.77, "O1": 0.12, "O2": 0.13, "O3": 0.13}, "spin_polarisation_at_fermi_level_percent": 100, "whole_band_gap_of_the_insulating_spin_eV": 1.43, "with_spin_orbit": {"sizes_of_spin_moments_μB": {"Fe": 3.77}, "net_spin_moment_μB_per_formula_unit": 9.0}, "without_it_on_the_same_k_points": {"sizes_of_spin_moments_μB": {"Fe": 3.77}, "net_spin_moment_μB_per_formula_unit": 9.0}, "list_of_orders": [{"order": "parallel spins", "energy_meV_per_magnetic_atom": 0}, {"order": "spins opposed in none of the Fe–Fe pairs at 3.89 Å, half at 3.92 Å and 2/5 at 5.52 Å", "energy_meV_per_magnetic_atom": 5.1}, {"order": "spins opposed in none of the Fe–Fe pairs at 3.89 Å, half at 3.92 Å and 3/5 at 5.52 Å", "energy_meV_per_magnetic_atom": 10.8}, {"order": "spins opposed in all of the Fe–Fe pairs at 3.89 Å, none at 3.92 Å and 4/5 at 5.52 Å", "energy_meV_per_magnetic_atom": 14.0}, {"order": "spins opposed in all of the Fe–Fe pairs at 3.89 Å, all at 3.92 Å and none at 5.52 Å", "energy_meV_per_magnetic_atom": 122}]}, "structure": {"cell": {"a": 5.519, "b": 7.779, "c": 5.566}, "sites": [["Pb", "2a", 0, 0, 0], ["La", "2b", 0, 0.5, 0.0095], ["Fe", "4d", 0, 0.2501, 0.5047], ["O", "2a", 0, 0, 0.4587], ["O", "2b", 0, 0.5, 0.5694], ["O", "8e", 0.2452, 0.2802, 0.25]], "relaxed_in": "r²SCAN+U (U = 2.5 eV on Fe)", "starting_structure": "a calculated one from the Alexandria database"}, "ground_state": {"method": "r²SCAN+U", "program": "dft", "energy_above_hull_meV_per_atom": 83}, "notes_on_the_results": {"notes": ["By their coarse meshes of k-points, the list's energies can be several meV off.", "The crystal's relaxation moved far from the starting structure.", "The crystal's relaxation began in space group Pmn2_1 with 20 atoms in the primitive cell, and ended within 0.03 Å of the higher symmetry of space group Imm2.", "The magnetic order is undecided, since the lowest states are too close to rank with confidence. One of them has opposed spins and no net moment, and the values are for another. The pairs that O bridges at over 140° are Fe–O–Fe at 3.89 Å (159 to 165°) and 3.92 Å (166°).", "This is the lowest state found from 15 collinear starts. The list's distances and energies, per Fe, are from rougher runs with fewer k-points, on the structure relaxed from parallel spins. With the two compared states relaxed and with the full k-points, the best other state of short period (spins opposed in all of the pairs at 3.89 Å, none at 3.92 Å and 4/5 at 5.52 Å) lies 6.4 meV per Fe higher. An order that turns over less often, as with two layers up and two down, or unevenly, as with one spin in four, lies closer to parallel spins, at +3.9 meV per Fe with the full k-points, but isn't counted as the best other state. The list leaves out further states, from +17.2 up.", "The best other state, which lay at +14.0 meV per Fe in the rougher runs, has relaxed into a structure that differs from the ground state's by a strain of up to 2.0% and shifts of up to 0.15 Å. A start with parallel spins that is relaxed from there reaches no clearly lower form.", "The electrons with a U may settle in several states, and this is the lowest that a search found in this cell.", "It is a half-metal, with its gap in the minority spin.", "The crystal comes out as a metal with its U, which suits insulators: a U favours moments, and an order of charges or orbitals that would open a gap can be missed."]}}